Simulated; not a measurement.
{"formula": "SrHfO3", "space_group": "I4/mcm", "property": "Raman spectrum", "method": {"name": "harmonic modes at Γ, from force constants, Born charges and Raman tensors by perturbation theory in r²SCAN, with Placzek's formula for a powder's areas at 532 nm and 300 K, off resonance", "program": "The DFT code, with our own scripts for the modes, their symmetries and their areas", "known_error": "In our tests on 40 insulators, half of 110 measured Raman lines were met within 1.4%, and nine in ten within 7%; none of those crystals had an imaginary mode at Γ."}, "notes": ["Strongest means of largest area. Widths aren't calculated, and a narrow line may stand taller.", "A mode whose frequency is imaginary or zero has no Raman strength.", "Only a few kinds of bond are examined in naming a mode's motion, so it may also stretch others.", "A negative frequency is an imaginary one.", "The values leave out spin–orbit coupling.", "The remaining notes are on the crystal's structure and ground state.", "A real form can lie above another if it is made at high pressure or temperature. DFT can also misrank two forms, as r²SCAN puts rutile above anatase, and hcp Co above bcc.", "The gap in r²SCAN is typically 20 to 30% too narrow, by our tests.", "With spin–orbit coupling a gap in r²SCAN is usually too narrow, so it needn't be nearer the real one than the gap without."], "caution": "Some of these results are doubtful; see the notes after them.", "values": {"lines_allowed_by_symmetry": 7, "strongest_line_cm-1": null, "strongest_line_percent_of_area": null, "strongest_line_efficiency_1e-9_per_cm_per_sr": null, "total_efficiency_1e-9_per_cm_per_sr": null, "lines": [{"frequency_cm-1": -74, "symmetry": "Eg", "area_percent_of_strongest": null, "kinetic_energy_and_motion": "O 88%"}, {"frequency_cm-1": 132, "symmetry": "Eg", "area_percent_of_strongest": null, "kinetic_energy_and_motion": "Sr 87%"}, {"frequency_cm-1": 140, "symmetry": "B2g", "area_percent_of_strongest": null, "kinetic_energy_and_motion": "Sr 99%"}, {"frequency_cm-1": 251, "symmetry": "A1g", "area_percent_of_strongest": null, "kinetic_energy_and_motion": "O 100%"}, {"frequency_cm-1": 396, "symmetry": "Eg", "area_percent_of_strongest": null, "kinetic_energy_and_motion": "O 99%"}, {"frequency_cm-1": 420, "symmetry": "B2g", "area_percent_of_strongest": null, "kinetic_energy_and_motion": "O 99%"}, {"frequency_cm-1": 598, "symmetry": "B1g", "area_percent_of_strongest": null, "kinetic_energy_and_motion": "O 100%; stretches Hf–O"}], "optical_modes_by_where_symmetry_allows_them": {"Raman": "A1g + B1g + 2B2g + 3Eg", "infrared": "3A2u + 5Eu", "neither Raman nor infrared": "A1u + 2A2g + B1u"}, "mean_electronic_permittivity": 4.08}, "structure": {"cell": {"a": 5.742, "c": 8.295}, "sites": [["Sr", "4b", 0, 0.5, 0.25], ["Hf", "4c", 0, 0, 0], ["O", "4a", 0, 0, 0.25], ["O", "8h", 0.1958, 0.6958, 0]], "relaxed_in": "r²SCAN", "starting_structure": "a calculated one from the Materials Project"}, "ground_state": {"method": "r²SCAN", "program": "dft", "energy_above_hull_meV_per_atom": 7, "magnetic_order": "none"}, "notes_on_the_results": {"notes": ["By the unsettled areas, the line of largest area above 50 cm⁻¹, at 140 cm⁻¹ and of symmetry B2g, has an efficiency of 26.6 × 10⁻⁹ per cm and steradian, and 27% of the area of all the lines above 50 cm⁻¹. Together, they have 99.3 × 10⁻⁹ per cm and steradian.", "The line at 598 cm⁻¹ is 69% as strong as the strongest, so the calculation's error could make them change places.", "No strongest line or area counts as a value, since the structure is unstable as calculated.", "In the vibration at 140 cm⁻¹, with the largest move of an atom taken as 0.1 Å, the first-order changes of length include −0.09 to +0.09 Å for Sr–O (2.61 to 2.87 Å long, and changing most at 2.61).", "An imaginary frequency means that in r²SCAN the crystal would distort along that vibration. Moving the atoms along the vibration at 74i cm⁻¹ would lower the space group to C2/c or C2/m, or further, depending on how its components are combined.", "Its harmonic spectrum, by frozen waves, has a mode of 74i cm⁻¹ at Γ, so the crystal may distort at 0 K, and all of this is for the undistorted structure.", "The remaining notes are on the crystal's structure and ground state.", "The crystal lies 7 meV per atom above another structure of this formula, one from the Materials Project in space group Pnma."]}, "run_times": {"this_property": ["r²SCAN DFPT Γ-point phonons, permittivity and Born charges with their ground state (10 atoms, 75 k-points, further k-points of its own for the field's response): 50 s on 4 vCPUs (Intel Xeon 6975P-C).", "r²SCAN DFPT Raman tensors and χ⁽²⁾ with their ground state (10 atoms, 3×3×3 k-mesh, 5×5×5 k-mesh for the density and further k-points of its own for the field's response): 32 s on 16 vCPUs (AMD EPYC).", "Together these used 12 vCPU-minutes."]}}